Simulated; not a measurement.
{"formula": "BaNbO2(AsO4)", "space_group": "P2_1/c", "property": "dielectric response", "method": {"name": "r²SCAN perturbation theory, at 0 K", "program": "dft", "known_error": "In our tests against measurements, in r²SCAN, electronic permittivities under 5, in transition metals' compounds, were typically 10% off (4 crystals), and static ones under 20 were 4% off (85, mostly measured at room temperature)."}, "notes": ["The indices and the reflectance, at normal incidence, hold well below the gap and above the vibrations, and the polarisability is by Clausius and Mossotti's relation. A single permittivity is a mean over directions, and the single index and the reflectance follow from the mean electronic permittivity. The principal indices are listed lowest first, and the birefringence is their spread.", "Tensors have x along a and y in the plane of a and b, and a Born tensor is that of the atom at its site's listed position, with a row for each direction of the field. An element's sites are numbered in the structure's order.", "The listed frequencies are harmonic, at Γ and transverse, with each degenerate set given once. Stability away from Γ wasn't calculated.", "The remaining notes are on the crystal's structure and ground state.", "In a wide-gap oxide of Ti, V, Nb, Ta, Mo or W, the gap in r²SCAN is typically 0 to 15% below the measured edge of absorption, by our tests."], "structure": {"cell": {"a": 5.97, "b": 10.432, "c": 9.033, "beta": 91.77}, "sites": [["Ba", "4e", 0.1283, 0.1959, 0.4267], ["Nb", "4e", 0.3489, 0.5955, 0.4095], ["As", "4e", 0.3388, 0.6046, 0.7884], ["O", "4e", 0.0851, 0.6491, 0.3356], ["O", "4e", 0.1224, 0.5677, 0.8898], ["O", "4e", 0.2574, 0.6592, 0.6167], ["O", "4e", 0.3299, 0.0749, 0.9665], ["O", "4e", 0.4881, 0.0352, 0.2756], ["O", "4e", 0.4924, 0.2205, 0.6357]], "relaxed_in": "r²SCAN", "starting_structure": "a guess, made by putting other elements into another crystal's structure, and relaxing or resizing it with learned potentials"}, "values": {"static_permittivity": 11.7, "electronic_permittivity": 3.35, "ionic_permittivity": 8.38, "refractive_index": 1.83, "principal_refractive_indices": [1.78, 1.825, 1.882], "birefringence": 0.101, "reflectance_below_the_gap": 0.086, "electronic_polarisability_Å3_per_formula_unit": 14.7, "static_permittivity_tensor": [[8.69, 0, -1.17], [0, 14.8, 0], [-1.17, 0, 11.7]], "electronic_permittivity_tensor": [[3.17, 0, -0.02], [0, 3.54, 0], [-0.02, 0, 3.33]], "born_charges_e": [{"site": "Ba", "mean": 2.91, "tensor": [[2.99, 0, 0.09], [0.11, 3.05, 0.5], [0.04, 0.18, 2.7]]}, {"site": "Nb", "mean": 5.1, "tensor": [[4.3, -1.11, -0.17], [-1.53, 5.76, -0.26], [-0.18, -0.72, 5.24]]}, {"site": "As", "mean": 3.7, "tensor": [[3.05, 0.17, -0.31], [0.28, 4.02, 0.79], [-0.19, 0.8, 4.03]]}, {"site": "O1", "mean": -1.96, "tensor": [[-2.57, 0.68, -0.76], [1.06, -1.51, 0.47], [-0.92, 0.45, -1.78]]}, {"site": "O2", "mean": -1.73, "tensor": [[-1.73, -0.28, 0.65], [-0.06, -1.75, -0.02], [0.73, -0.15, -1.72]]}, {"site": "O3", "mean": -1.97, "tensor": [[-1.24, 0.24, 0.21], [0.38, -1.36, -0.55], [0.16, -0.18, -3.31]]}, {"site": "O4", "mean": -2.07, "tensor": [[-1.62, -0.02, -0.38], [-0.25, -3.12, -0.56], [-0.41, -0.61, -1.47]]}, {"site": "O5", "mean": -1.95, "tensor": [[-1.69, -0.62, 0.87], [-0.77, -2.1, 0.66], [0.97, 0.65, -2.06]]}, {"site": "O6", "mean": -2.04, "tensor": [[-1.48, 0.16, -0.19], [0.04, -2.99, 0.72], [-0.19, 0.98, -1.63]]}], "infrared_active_frequencies_cm-1": [60, 72, 80, 93, 94, 111, 116, 117, 124, 128, 148, 162, 164, 188, 192, 196, 208, 225, 226, 235, 239, 262, 267, 282, 287, 325, 334, 344, 359, 368, 388, 394, 423, 426, 470, 475, 484, 502, 502, 689, 701, 752, 758, 790, 794, 809, 829, 871, 873, 891, 895], "permittivity_that_each_adds": [0.23, 0.14, 0.05, 0.88, 0.02, 0.37, 0.88, 0.67, 0.11, 0.06, 0.17, 0.04, 0.22, 0.0, 1.09, 0.28, 0.16, 0.03, 0.24, 0.29, 0.17, 0.12, 0.01, 0.01, 0.05, 0.14, 0.46, 0.07, 0.05, 0.04, 0.01, 0.0, 0.03, 0.02, 0.11, 0.16, 0.0, 0.19, 0.03, 0.24, 0.06, 0.07, 0.14, 0.01, 0.1, 0.02, 0.12, 0.01, 0.0, 0.0, 0.03], "other_optical_frequencies_cm-1": [49, 57, 69, 86, 91, 93, 99, 103, 112, 117, 127, 133, 142, 153, 174, 174, 193, 202, 210, 215, 233, 247, 249, 253, 266, 276, 279, 292, 307, 309, 353, 372, 382, 383, 404, 425, 434, 454, 475, 492, 516, 532, 714, 716, 741, 743, 753, 791, 807, 821, 870, 886, 908, 909], "highest_polar_longitudinal_frequency_cm-1": 927}, "ground_state": {"method": "r²SCAN", "program": "dft", "energy_above_hull_meV_per_atom": 0, "magnetic_order": "none"}, "notes_on_the_results": {"notes": ["Of the 8.38 that the ions add to the mean permittivity, 1.09 comes from the vibration at 192 cm⁻¹ (kinetic energy 73% O, 14% Nb and 11% As), 0.88 from that at 93 cm⁻¹ (63% Ba, 17% Nb and 13% O) and 0.88 from that at 116 cm⁻¹ (55% Ba, 22% O and 14% As). The lowest vibration that adds 0.1 or more is at 60 cm⁻¹ (53% Ba, 19% O, 15% Nb and 13% As), and adds 0.23. The polar vibrations' mean frequency, weighted by what each adds and taken over inverse squares, is 137 cm⁻¹.", "The lowest optical vibration's kinetic energy is 49% Ba, 23% O and 19% As, and the highest one's 83% O and 16% As.", "The structure's symmetry forbids piezoelectricity."]}, "run_times": {"this_property": ["r²SCAN DFPT Γ-point phonons, permittivity and Born charges with their ground state (36 atoms, 24 k-points, further k-points of its own for the field's response): 3.1 min on 16 vCPUs (Intel Xeon)."]}}